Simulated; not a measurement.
{"what": "Modifying a surface, as before an etch: added F, on bare W(100)", "coverage": "2 F atoms in the cell, which is 2.5 per nm², or 1/4 for each (1×1) cell of the unreconstructed face", "series": "The coverage changes, through 1, 2, 4, 6, 8, 12, 16 and 24 in the cell.", "method": "Plane-wave PAW DFT in our DFT code, with a smooth cutoff centred on 570 eV, a shifted 4×4 mesh, a dipole correction, and Gaussian smearing of 0.2 eV, extrapolated to zero. Slabs and gases were relaxed in r²SCAN+rVV10. RPBE and rev-vdW-DF2 are single points on the r²SCAN+rVV10 structures and lattice, and of those only rev-vdW-DF2 has dispersion. The cell keeps the untreated lattice, so a modified layer can be strained. Energies have no zero-point, thermal or spin–orbit terms, and none is a barrier. Each slab's energy had a search for lower electronic states, spin-polarised ones included. Each gas is the lowest of a few shapes, in each functional's own lowest spin, which needn't be the measured ground state.", "starting_surface": "W₅₆, over 80.0 Å². The slab was cut from the bulk crystal, with 7 atomic layers. The lowest 2 are held at the bulk's places.", "search": "Basin hopping with short anneals, on the learned potentials PET-MAD-XS and PET-MAD-S (1.6), which have no spin, tried 5,918 structures, with the added atoms on the surface, in its bonds and beneath it. The surface's own atoms could move, but none was added or lost. A structure didn't count if a molecule had come off, if two like added atoms had bonded, if one lay among the held atoms, or if it stood over 6 Å above the starting top. DFT calculated 16 of them and relaxed 3, with PET-MAD-S choosing the optimiser's steps. The lowest in this cell needn't be the real surface's form, nor one that it can reach.", "known_errors": "This kind's check against measurements passed for structures, and missed for energies and levels. In r²SCAN+rVV10, 25 bond lengths of adatoms on metals, Si and Ge were off by a mean 1.3% (0.03 Å), and the commonest site was right in all 30 layers, though for I on Ni(100) the lowest structure was a rebuilt one, and not the measured overlayer. It overbound H, O, Cl and I on metals by a mean 12% of the bond to the free atom (0.41 eV in 14 cases, against a mark of 8%), and by 28% in the four with a halogen. On those 14, rev-vdW-DF2 erred by 12% and RPBE by 5%. They take the lowest calculated coverage, which can be below the measured one. In r²SCAN+rVV10, eight changes of a work function, ionisation energy or electron affinity were off by a mean 38% (0.51 eV, against a mark of 25%), and 11 of 12 measured signs were right. The largest error was 87% (2.6 eV), for O on diamond, where the search found a rebuilt layer that the real surface needn't have. Against nine measured enthalpies of reactions among main-group gases, the bare electronic energies were off by a mean 2% (0.16 eV) in r²SCAN+rVV10, 8% in RPBE, 5% in rev-vdW-DF2 and 2% in HSE06. Against four of tungsten's fluorides, which also lack spin–orbit coupling, r²SCAN+rVV10 overbound by a mean 7% (0.9 eV). Removal energies haven't been checked against measurements, and aren't etch rates. They can jump by several eV between coverages, with how well the hole heals. Of about 1,600 whose remaining atoms another calculation also reached, a fifth were over 10% lower with the rest in its lowest known form. RPBE's removal energies can be far below the others'. In one test each on Si, TiN and HfO₂, relaxing the slabs in RPBE at its own volume raised them by 1, 5 and 19% (up to 0.65 eV), which closed under a fifth of that difference. A second search, twice as hard and from another seed, ended over 0.05 eV a cell above or below the first in 3 of 78 plain overlayers, and in 33 of 76 rebuilt layers. Those 33 differed by a median 3% of the mean reaction energy (0.04 eV), and four by over 10%. On the same structures and one k-point, VASP differed from our DFT code by a mean 0.7% in both 173 reaction energies (0.01 eV) and 100 removal energies (0.03 eV). ", "doubts": ["Some of these results are doubtful; see the notes after them."], "lowest_structure_in_r²SCAN+rVV10": "The added atoms lie on the surface, and break none of its back bonds.", "reaction_energies_eV (negative is downhill)": [{"reaction": "1/2 F₂(g) → F(surface)", "mean_from_the_starting_surface": {"r²SCAN+rVV10": -4.78, "RPBE": -4.33, "rev-vdW-DF2": -4.49}, "methods_on_its_sign": "they agree", "mean_from_1_to_2_in_the_cell": {"r²SCAN+rVV10": -4.86, "RPBE": -4.39, "rev-vdW-DF2": -4.55}}, {"reaction": "F(g) → F(surface)", "mean_from_the_starting_surface": {"r²SCAN+rVV10": -5.64, "RPBE": -5.31, "rev-vdW-DF2": -5.67}, "methods_on_its_sign": "they agree"}, {"reaction": "HF(g) → F(surface) + 1/2 H₂(g)", "mean_from_the_starting_surface": {"r²SCAN+rVV10": -1.97, "RPBE": -1.63, "rev-vdW-DF2": -1.78}, "methods_on_its_sign": "they agree"}], "taking_off_an_atom": {"about": "The energy to take one atom of the surface into the gas, alone or with ligands from within 5 Å. PET-MAD-S ranked up to 12 unlike atoms that have enough within that reach, mostly with only their own and the nearest others, and DFT relaxed what the easiest of those left behind. That had no further search, so each value is an upper bound on its reaction's energy in this cell. A lone atom was taken from a modified site. Bonds and moves are net changes, since a like atom can drop into the hole. Only these products were tried.", "from_this_surface": [{"leaves_as": "WF(g)", "its_unpaired_electrons_in_r²SCAN+rVV10": 5, "energy_eV": {"r²SCAN+rVV10": 8.81, "RPBE": 7.71, "rev-vdW-DF2": 8.87}, "methods_on_the_sign": "they agree", "bonds_cut": {"W–W": 6, "W–F": 1}, "net_bonds_gained_by_the_rest": {"W–W": -1}, "its_ligands": "It had none of its 1 ligand, and took 1 from other atoms.", "atoms_tried": 6, "largest_move_of_the_rest_Å": 0.4, "doubts": ["Some of these results are doubtful; see the notes after them."], "notes_on_the_results": {"doubts": ["It's magnetic in r²SCAN+rVV10 (6.3 μB over all atoms) but hardly or not at all in RPBE, so that may be r²SCAN's known excess of magnetism."]}}], "from_the_starting_surface": [{"leaves_as": "W(g)", "its_unpaired_electrons_in_r²SCAN+rVV10": 6, "energy_eV": {"r²SCAN+rVV10": 8.8, "RPBE": 7.91, "rev-vdW-DF2": 9.04}, "methods_on_the_sign": "they agree", "bonds_cut": {"W–W": 6}, "atoms_tried": 3, "largest_move_of_the_rest_Å": 0.24, "doubts": ["Some of these results are doubtful; see the notes after them."], "notes_on_the_results": {"doubts": ["It's magnetic in r²SCAN+rVV10 (6.3 μB over all atoms) but hardly or not at all in RPBE, so that may be r²SCAN's known excess of magnetism."]}}]}, "the_modified_layer": {"about": "All in r²SCAN+rVV10, as means over each group. For the surface's own atoms, two numbers are the values before and after the modification. Bonds are judged by distance. A back bond joins two of the starting surface's atoms, other than H and terminal groups, and counts as broken once it's 25% longer or another atom has gone into it. ICOHP (more negative for a stronger covalent bond, and not a bond energy) and the bond order ICOBI come from our DFT code's own, still provisional projection, and compare only between bonds of the same elements. Bader's charges are left out where their basins are in doubt. Löwdin's depend on the projection, and show only trends.", "added_atoms": [{"atoms": "2 F, bonded to 1 W", "height_over_those_Å": 1.88, "Bader_charge_e": -0.68, "Löwdin_charge_e": -0.45, "F–W": {"length_Å": 1.884, "ICOHP_eV": -6.01, "ICOBI": 0.67}}], "lowest_and_highest_added_atom_over_the_starting_top_Å": [1.99, 1.99], "mean_distance_to_the_nearest_like_added_atom_Å": {"F": 4.47}, "the_surface's_atoms": [{"atoms": "2 W, bonded to 1 F of the added atoms", "rise_Å": 0.11, "Bader_charge_e": [-0.11, 0.52], "change_of_Löwdin_charge_e": 0.4, "back_bonds_an_atom": {"before": 6.0, "kept": 6.0}, "kept_back_bonds": {"to": "W", "length_Å": [2.73, 2.784], "ICOHP_eV": [-2.53, -2.32], "ICOBI": [0.614, 0.551]}}], "broken_back_bonds_in_the_cell": 0, "the_cell's_net_and_summed_absolute_moments_μB": {"before": [5.12, 6.1], "after": [5.43, 6.4], "note": "5.8 of that last sum lies on the held atoms at the slab's back, and not in the modified layer."}}, "levels_eV": {"work_function_before_and_after": {"r²SCAN+rVV10": [4.43, 4.84], "RPBE": [4.17, 4.6], "rev-vdW-DF2": [4.57, 5.01]}, "its_change": {"r²SCAN+rVV10": 0.41, "RPBE": 0.43, "rev-vdW-DF2": 0.44}}, "other_structures": {"others_that_r²SCAN+rVV10_relaxed_to_within_0.01_to_0.2_eV_a_cell": 1, "some_with_other_sites_or_bonds (which needn't be the next lowest)": [{"r²SCAN+rVV10_energy_above_this_one_eV_a_cell": 0.08, "added_atoms": "1 F bonded to 1 W; 1 F bonded to 2 W. Broken bonds of the surface's own: 0."}]}, "structure": {"about": "Relaxed in r²SCAN+rVV10, in Cartesian Å, and without its 32 deepest atoms.", "cell": [[8.942, 0.0, 0.0], [0.0, 8.942, 0.0], [0.0, 0.0, 29.0]], "added": ["F 2.16 4.47 13.35", "F 2.15 0.00 13.35"], "others": ["W 2.01 4.47 11.48", "W 2.01 0.00 11.47", "W 4.77 2.24 11.37", "W 4.76 6.71 11.37", "W 6.45 4.47 11.36", "W 6.45 0.00 11.36", "W 0.20 2.24 11.32", "W 0.20 6.70 11.32", "W 2.25 2.24 9.91", "W 2.25 6.71 9.91", "W 4.42 4.47 9.91", "W 4.42 0.00 9.91", "W 8.91 0.00 9.89", "W 8.91 4.47 9.89", "W 6.74 6.71 9.88", "W 6.74 2.24 9.88", "W 4.48 2.24 8.31", "W 4.48 6.71 8.31", "W 2.22 4.47 8.30", "W 2.22 0.00 8.30", "W 6.69 4.47 8.29", "W 6.69 0.00 8.29", "W 0.02 2.24 8.29", "W 0.02 6.71 8.29"]}, "notes_on_the_results": {"doubts": ["It's magnetic in r²SCAN+rVV10 (6.4 μB over all atoms) but hardly or not at all in RPBE, so that may be r²SCAN's known excess of magnetism.", "Of the starting surface: It's magnetic in r²SCAN+rVV10 (6.1 μB over all atoms) but hardly or not at all in RPBE, so that may be r²SCAN's known excess of magnetism."]}, "run_times": ["r²SCAN+rVV10 relaxation of the starting surface in our DFT code, with other functionals' single points (56 atoms): 7,094 s on 16 vCPUs (AMD EPYC 9755).", "r²SCAN+rVV10 relaxations of a gas in our DFT code, with other functionals' single points, 6 runs (1 to 2 atoms): 29 to 1,881 s each on 8 vCPUs (AMD EPYC).", "r²SCAN+rVV10 relaxations with the treatment undone, in our DFT code (56 atoms): 942 s on 32 vCPUs (AMD EPYC).", "r²SCAN+rVV10 relaxations of the surfaces that products leave behind, in our DFT code, with other functionals' single points, 3 runs (55 to 56 atoms): 1,364 to 5,341 s each on 32 vCPUs (AMD EPYC, AMD EPYC 9755, Intel Xeon).", "basin hopping on the learned potentials PET-MAD-XS and PET-MAD-S (1.6), 2 runs (58 atoms): 586 to 612 s each on 16 vCPUs (AMD EPYC).", "r²SCAN+rVV10 relaxations of a coverage's candidates in our DFT code, with other functionals' single points (58 atoms): 7,336 s on 32 vCPUs (AMD EPYC)."]}